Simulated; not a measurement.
{"formula": "TmRuB2", "space_group": "Pnma", "property": "surface energy and work function", "of": {"face": "(0 0 1)", "termination": "Ru, with Tm at 0.11 Å beneath it as cut"}, "method": {"name": "r²SCAN on a slab", "program": "our DFT code", "known_error": "In our r²SCAN tests, work functions were 0.2 eV too low on average and up to 0.7 (37 faces of 16 crystals), and five elements' mean surface energies within 21% of measurement; compounds' are untested."}, "notes": ["The surface stress is rough: in our test on one face of a metal, it went from 0.8 to 1.9 N/m with the mesh and the thickness.", "The cut breaks 26.2 Tm–B (2.64 to 2.66 Å), 26.2 Tm–Ru (3.01 to 3.40 Å), 13.1 Ru–B (2.24 Å), 6.5 Ru–Ru (3.03 Å) and 6.5 Tm–Tm (3.10 Å) bonds per nm², for the two new faces together.", "The slab is bare and stoichiometric. A learned potential (PET-OMat) chose its cut and starting positions, from which r²SCAN relaxed it. A reconstruction may have been missed, and no other thickness was tried.", "The remaining notes are on the crystal's structure and ground state.", "Tm is calculated as trivalent, with its 4f electrons held in the core, so their moment and levels are left out. Its PAW file is pslibrary's, regenerated with an added f projector that was set by agreement with VASP."], "values": {"surface_energy_J_per_m2": 2.69, "work_function_eV": 3.17, "tensile_surface_stress_averaged_over_directions_N_per_m": 1.7, "outer_atoms_move_out_from_slab_middle_A": {"Ru": -0.21}}, "structure": {"cell": {"a": 5.82, "b": 5.253, "c": 6.292}, "sites": [["Tm", "4c", 0.0101, 0.25, 0.1651], ["Ru", "4c", 0.1815, 0.25, 0.6818], ["B", "8d", 0.134, 0.5835, 0.4626]], "relaxed_in": "r²SCAN", "starting_structure": "a calculated one from the Materials Project", "slab": {"atoms": 32, "thickness_A": 12.6, "surface_cell": {"a": 5.25, "b": 5.82, "gamma": 90.0}}}, "ground_state": {"method": "r²SCAN", "program": "our DFT code", "energy_above_hull_meV_per_atom": 0, "magnetic_order_without_4f_moments": "none"}, "run_times": {"this_property": ["The learned potential PET-OMat, first guess at the structure, which DFT may not use (16 atoms): 7 s on 4 vCPUs (Intel Xeon).", "The learned potential PET-OMat, screening and relaxations of candidate slabs, 3 runs (at most 112 atoms): from 52 s (1 face) to 3.5 min (14 faces) on 16 vCPUs (AMD EPYC), summing to 5.3 min.", "Our DFT code, r²SCAN relaxation in a fixed cell, 4 runs (cell with vacuum): from 26 s (32 atoms, 49 k-points, 6 steps) to 48 s (48 atoms, 35 k-points, 6 steps) on 16 vCPUs (AMD EPYC), summing to 2.6 min.", "Our DFT code, r²SCAN single point, 7 runs: from 17 s (16 atoms, 1,210 k-points) to 48 s (32 atoms, 99 k-points, cell with vacuum) on 16 vCPUs (AMD EPYC), summing to 3.9 min.", "Together these used 3.2 vCPU-hours.", "These runs were for 4 cuts of its faces together."]}}